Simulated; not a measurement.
{"formula": "Bi25VO40", "space_group": "C2", "property": "spin–orbit splittings at the band edges", "method": {"name": "r²SCAN with spin–orbit coupling", "program": "dft", "known_error": "In our tests on 11 semiconductors with no atom heavier than tellurium, r²SCAN's split-off energies were typically 5% under the measured ones (in Carrier and Wei, arXiv:cond-mat/0403409), while its gaps are usually too narrow, and its spin splittings have had only one test against measurement (Sakano et al., arXiv:1205.3005)."}, "notes": ["The bands, and so the gap, were made self-consistent with spin–orbit coupling, with no atom moved.", "But for a few atoms, the crystal's cell is nearly 2 copies of a smaller one. The smaller cell's bands and phonon branches are folded into this one's zone, so a gap may be direct, or a state or mode lie at Γ, only by that folding.", "Coordinates of k are in the reciprocal axes of the conventional cell.", "The remaining notes are on the crystal's structure and ground state.", "With spin–orbit coupling a gap in r²SCAN is usually too narrow, so it needn't be nearer the real one than the gap without."], "caution": "The crystal's structure or ground state is in some doubt; see the notes after the results.", "values": {"r²SCAN_gap_without_the_coupling_eV": 2.35, "r²SCAN_gap_with_the_coupling_eV": 2.08, "valence_top_at": "near k = (0.62, 0.04, 0.42)", "conduction_bottom_at": "near k = (1, 0.25, 0)", "valence_spin_splitting_meV": 6, "conduction_spin_splitting_meV": 150, "conduction_spin_splitting_coefficient_α_eV_Å": 0.6}, "structure": {"cell": {"a": 14.591, "b": 10.28, "c": 14.561, "beta": 89.95}, "sites": [["Bi", "2a", 0, 0, 0], ["Bi", "4c", 0.0702, 1.0059, 0.2472], ["Bi", "4c", 0.0761, 0.506, 0.7533], ["Bi", "4c", 0.0766, 0.2041, 0.5995], ["Bi", "4c", 0.0862, 0.6898, 0.0953], ["Bi", "4c", 0.0908, 0.3279, 0.0825], ["Bi", "4c", 0.1026, 0.8454, 0.5762], ["Bi", "4c", 0.1479, 0.3484, 0.328], ["Bi", "4c", 0.1532, 0.8384, 0.8327], ["Bi", "4c", 0.1623, 0.1923, 0.8477], ["Bi", "4c", 0.1738, 0.703, 0.3463], ["Bi", "4c", 0.245, 0.0219, 0.0662], ["Bi", "4c", 0.2495, 0.0525, 0.4277], ["V", "2b", 0, 0.5268, 0.5], ["O", "4c", -0.002, 0.1382, 0.8864], ["O", "4c", 0.0002, 0.3245, 0.3027], ["O", "4c", 0.001, 0.6234, 0.5961], ["O", "4c", 0.001, 0.8415, 0.1821], ["O", "4c", 0.0546, 0.0336, 0.6859], ["O", "4c", 0.0547, 0.5334, 0.1936], ["O", "4c", 0.0963, 0.4299, 0.4989], ["O", "4c", 0.1211, 0.3839, 0.8674], ["O", "4c", 0.1239, 0.8899, 0.3647], ["O", "4c", 0.14, 0.8945, 0.9939], ["O", "4c", 0.1309, 0.1616, 0.3823], ["O", "4c", 0.1298, 0.6479, 0.8704], ["O", "4c", 0.1797, 0.1985, 0.0001], ["O", "4c", 0.1763, 0.2747, 0.1901], ["O", "4c", 0.1805, 0.7729, 0.6834], ["O", "4c", 0.1823, 0.5129, 0.0557], ["O", "4c", 0.1863, 0.2675, 0.6797], ["O", "4c", 0.1896, 1.0154, 0.5556], ["O", "4c", 0.1919, 0.757, 0.1784], ["O", "4c", 0.2002, 0.724, 0.4969]], "relaxed_in": "r²SCAN", "starting_structure": "a calculated one from the Materials Project"}, "ground_state": {"method": "r²SCAN", "program": "dft", "energy_above_hull_meV_per_atom": 3, "magnetic_order": "none"}, "notes_on_the_results": {"notes": ["Without the coupling, neither edge is a threefold level that lies clear of the other bands, so no split-off energy is given.", "Spins at the valence edge: the band's two branches lie 6.4 meV apart. The edge lies 0.167 Å⁻¹ from the zone-boundary point k = (1, 0, 0.5), where time reversal makes them meet, and 9.5 meV higher than the band there. That is more than the splitting, so the edge has been moved by something else, and no linear coefficient describes it.", "Spins at the conduction edge: the band's two branches lie 149 meV apart. The edge lies 0.153 Å⁻¹ from the zone-boundary point k = (1, 0, 0), where time reversal makes them meet, and 47 meV lower than the band there. Near that point they part by 2αk, with a linear coefficient α of 0.60 eV Å roughly along [1 0 0], 0.52 along [0 1 0], and 0.14 at right angles to both. The spins turn the opposite way to k as k goes round the point, in Dresselhaus's pattern. Their component along any one axis makes up at most 69% of their squared length, with each direction of k weighted by its splitting squared. But the spin–orbit field that splits the branches keeps less to one axis than the spins do, since they follow it more fully along some axes than along others. The field's share, which is the largest α² over the sum of α² along α's three principal axes, is 56%, and counts as the overall share. Rashba's pattern makes up 0% of the spins' squared length, with the same weights.", "The remaining notes are on the crystal's structure and ground state.", "The ground state's band edges weren't searched for again with spin–orbit coupling, so its gap with that may be too wide.", "Without spin–orbit coupling, a wide gap in r²SCAN of an oxide of Bi is typically within about 10% of the measured edge of absorption."]}, "run_times": {"this_property": ["r²SCAN+SOC single point with band energies (66 atoms, 16 k-points, with a search for the band edges over many further k-points): 15 min on 16 vCPUs (AMD EPYC)."]}}